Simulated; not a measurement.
{"material": "amorphous Zn₇₁Sn₂₉ oxide", "nominal_atomic_percent": {"O": 56.33, "Sn": 12.66, "Zn": 31.0}, "how_its_cells_were_made": "The learned potential PET-MAD-S 1.6 cooled 6 melts of about 102 atoms (starting temperature 3100 to 3600 K) at 68 to 79 K/ps, with its pressure corrected to DFT's, to 45% of their starting temperature, and then to 300 K in a few ps. VASP, in r²SCAN+rVV10 without spin, then relaxed each glass's atoms and volume at 0 K. Springs kept the hot anions from pairing. So fast a quench leaves more disorder than a real glass has, and the composition may really crystallise or unmix.", "cell": "Number 3 of 6. One cell's values scatter about the glass's.", "atoms_in_the_cell": {"O": 58, "Sn": 13, "Zn": 32}, "structure": {"method": "A learned potential's quench, last relaxed in r²SCAN+rVV10 by our DFT code.", "cubic_cell_side_angstrom": 10.776, "positions_angstrom": {"O": [[2.14, 6.74, 1.24], [6.11, 2.74, 7.49], [1.13, 7.45, 7.23], [6.03, 4.42, 5.4], [6.42, 8.03, 7.3], [9.05, 9.37, 10.05], [10.04, 9.98, 6.69], [6.43, 10.65, 2.1], [1.21, 10.02, 4.56], [10.37, 6.08, 2.99], [3.55, 2.8, 5.35], [7.34, 6.63, 9.8], [9.3, 7.39, 8.29], [3.49, 2.83, 8.14], [6.47, 9.1, 10.51], [4.75, 4.88, 2.86], [9.52, 0.5, 1.46], [1.2, 9.23, 9.8], [1.86, 4.11, 3.51], [4.83, 5.01, 10.42], [2.78, 7.17, 4.1], [3.7, 8.07, 9.33], [1.52, 1.27, 2.53], [8.43, 3.98, 4.41], [6.32, 6.83, 4.39], [0.88, 2.16, 6.45], [8.71, 7.16, 5.41], [8.02, 5.02, 7.23], [7.1, 1.61, 4.86], [2.01, 0.0, 7.77], [4.69, 0.3, 5.88], [4.56, 1.6, 2.84], [7.62, 10.31, 7.75], [7.68, 0.93, 10.27], [10.34, 1.53, 9.47], [2.5, 4.12, 0.9], [2.45, 5.22, 9.21], [7.45, 5.34, 1.69], [7.18, 9.78, 4.82], [5.13, 5.73, 7.43], [7.65, 2.58, 1.77], [10.31, 3.47, 1.22], [2.52, 1.64, 10.57], [2.79, 5.01, 6.43], [8.85, 1.93, 6.92], [4.56, 9.41, 3.71], [0.21, 4.91, 5.96], [3.53, 9.91, 0.85], [8.21, 8.35, 2.01], [8.16, 3.81, 10.03], [10.18, 6.36, 0.02], [5.3, 2.48, 10.57], [3.51, 8.6, 6.47], [4.91, 0.0, 8.54], [5.12, 7.31, 1.65], [9.6, 0.77, 4.22], [10.55, 4.47, 8.72], [0.49, 9.05, 1.91]], "Sn": [[6.75, 6.33, 6.3], [8.44, 0.15, 5.88], [4.53, 3.91, 6.78], [9.07, 2.25, 0.27], [7.95, 10.09, 0.87], [2.33, 8.82, 8.11], [7.55, 3.25, 6.16], [0.16, 10.7, 2.96], [7.57, 8.48, 8.86], [3.47, 3.39, 10.07], [1.65, 3.64, 5.42], [5.62, 0.29, 4.15], [8.88, 5.47, 9.12]], "Zn": [[6.87, 7.04, 0.91], [4.62, 9.68, 10.03], [2.1, 8.61, 0.8], [1.25, 5.5, 10.73], [2.89, 9.2, 4.57], [1.27, 3.06, 1.91], [3.66, 1.05, 7.34], [10.04, 7.6, 1.85], [5.01, 9.18, 1.86], [9.31, 5.0, 1.72], [1.15, 5.47, 7.74], [10.08, 8.0, 6.56], [1.57, 6.08, 3.03], [3.89, 5.73, 1.24], [4.23, 6.27, 9.06], [6.14, 1.47, 9.01], [5.31, 9.57, 6.92], [6.5, 4.22, 0.23], [6.65, 4.89, 3.43], [4.59, 6.88, 3.52], [3.9, 3.34, 3.49], [1.31, 0.56, 9.6], [8.49, 2.21, 3.44], [2.84, 6.83, 5.99], [5.95, 1.71, 1.42], [0.84, 0.27, 6.14], [3.12, 0.89, 1.51], [7.72, 8.15, 3.94], [9.08, 0.26, 8.78], [10.44, 2.78, 7.83], [10.47, 8.06, 9.81], [9.65, 5.53, 4.76]]}}, "density": {"method": "The volume that VASP's r²SCAN+rVV10 gave after the learned potential's quench.", "known_error": "It was 4% from the measured density (root mean square) in 45 oxide glasses and dense films.", "g_per_cm3": 6.06}, "thermal_conductivity": {"method": "Calculated by the harmonic theory of Allen and Feldman, in r²SCAN+rVV10 without spin, by our plane-wave PAW DFT code. That relaxed the cell's atoms again at its volume, to 0.003 eV/Å, and found its force constants by perturbation theory, at 500 eV and Γ. They were interpolated to 4×4×4 wavevectors, with the long-ranged forces of the Born charges. A mode's diffusivity sums its couplings to the others by the heat flux, and we gave that sum's delta function a Gaussian's standard deviation of 0.94 meV, which is four spacings of the lower half of the modes. The modes have Bose–Einstein statistics, and the structure is frozen at every temperature. Anharmonicity, the long free paths of sound waves, any electrons' heat and a film's interfaces are left out.", "known_error": "It usually reads low, and it failed its check on films. For about 55 bulk oxide glasses at room temperature, it gave a median 0.8 of the measured value, and 0.65 to 1.1 for eight in ten. About a quarter of those were measured as diffusivities, which we multiplied by our own heat capacities. For 19 oxide and nitride films the median was 0.8 too, but that range was 0.5 to 1.6, and it predicted the changes between one laboratory's films no better than assuming none. In–Zn and In–Ga–Zn oxides read 0.45 to 0.75, and no oxide of Hf or Zr could be checked. Other temperatures are nearly unchecked, and the cold values can be much lower still, as Si₃N₄'s was at 100 K.", "cautions": ["Some of these results are doubtful; see the notes after them."], "at_300_k_w_per_m_k": 0.814, "along_x_y_and_z_at_300_k_w_per_m_k": [0.78, 0.902, 0.76], "by_temperature_w_per_m_k": {"100 K": 0.478, "150 K": 0.615, "200 K": 0.708, "250 K": 0.771, "300 K": 0.814, "400 K": 0.866, "500 K": 0.895, "600 K": 0.911}, "notes_on_the_results": {"cautions": ["In this cell, the Bragg reflections are near or over our limit for a glass, so there may be some crystalline order."]}}, "dielectric_response": {"method": "Perturbation theory in r²SCAN+rVV10 by our DFT code, on a shifted 2×2×2 mesh, with the ions' part from the harmonic modes at Γ. One soft mode can dominate that part in a cell.", "known_error": "These weren't themselves checked against measurements. In 356 oxide cells both constants were a median 2% above those of a method in VASP, whose static constant erred by about 25% against measured oxides. That one was 1.6 to 1.8 times too high for five of nine films with much La or Zr, and only 0.4 to 0.6 of the four highest measured constants, those of Nb₂O₅, SrTa₂O₆, LaLuO₃ and a bismuth borate.", "electronic_dielectric_constant": 4.29, "static_dielectric_constant": 13.5, "mean_born_charges_e": {"O": -2.07, "Sn": 3.92, "Zn": 2.16}}, "run_times": ["r²SCAN+rVV10 relaxation, perturbation theory with a field and Allen–Feldman sums in our DFT code (103 atoms): 616 s on 16 vCPUs (AMD EPYC)."]}